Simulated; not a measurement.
{"series": "β-hydride elimination, as the face changes (reaction: C₂H₅* → H* + C₂H₄(g); crystal: InP; cover of the other sites: none; other atom's group: nothing)", "what_changes": "the face", "about": "These values are gathered from the members' own records, and the series may have further members that aren't given here. A pair of members is compared in the methods that have both. The methods disagree on it if two put it in opposite orders, each by more than any stated margin, and it's otherwise too close to tell if one is within that margin. Signs are counted likewise. A percentage is null where the mean size is within the margin. Agreement between methods doesn't show that they're right.", "quantities": [{"quantity": "the barrier from the lowest earlier minimum on the surface to the saddle, in eV", "methods_and_checks": ["Plane-wave PAW DFT on slabs in the DFT code, with no zero-point terms. A learned potential proposed the structures, r²SCAN+rVV10 converged them, and any other method is a single point on those. Too few measurements were found to check this sort of step. Against 2 barriers to ethylene's leaving from ethyl groups on Si(001), with and without Ge, with zero-point terms added and the lowest of our mechanisms for each, r²SCAN+rVV10 was off by 0.06 eV on average (3% of their mean size), and too high in 1. On the same structures the error was 0.17 eV (9%) in HSE06-D3(BJ), 0.16 eV (8%) in rev-vdW-DF2, 0.59 eV (31%) in RPBE. Both references rest on desorption peaks with an assumed prefactor, and are uncertain by about 15%. RPBE has no dispersion term, so can put a state that dispersion binds, as it does a large adsorbed molecule, far too high. The methods' agreement is therefore also counted without it."], "members": [{"member": "(001)-2×4 with mixed dimers, at the two atoms of one dimer (In–C₂H₅ and bare P)", "r²SCAN+rVV10": 0.96, "HSE06-D3(BJ)": 0.99, "rev-vdW-DF2": 1.07, "RPBE": 1.24}, {"member": "(110), at two bonded surface atoms (In–C₂H₅ and bare P)", "note": "Its own record lists a doubt.", "r²SCAN+rVV10": 1.03, "HSE06-D3(BJ)": 1.09, "rev-vdW-DF2": 1.04, "RPBE": 1.11}, {"member": "(111)A-2×2, at two bonded surface atoms (In–C₂H₅ and bare P)", "note": "The program warned of one of its states in rev-vdW-DF2.", "r²SCAN+rVV10": 1.18, "HSE06-D3(BJ)": 1.11, "rev-vdW-DF2": 1.24, "RPBE": 1.37}], "agreement": {"margin": 0.03, "all methods but RPBE": {"on_each_member's_sign": {"agree": 3, "disagree": 0}, "on_each_pair's_order": {"agree": 1, "disagree": 0, "too_close_to_tell": 2}}, "all methods": {"on_each_member's_sign": {"agree": 3, "disagree": 0}, "on_each_pair's_order": {"agree": 1, "disagree": 1, "too_close_to_tell": 1}}, "HSE06-D3(BJ) against r²SCAN+rVV10": {"on_each_member's_sign": {"agree": 3, "disagree": 0}, "on_each_pair's_order": {"agree": 2, "disagree": 0, "too_close_to_tell": 1}, "mean_difference": 0.00667, "mean_absolute_difference_as_percent_of_the_mean_size": 5.0, "mean_absolute_difference_in_changes_between_members_as_percent_of_their_mean_size": 59.1}, "rev-vdW-DF2 against r²SCAN+rVV10": {"on_each_member's_sign": {"agree": 3, "disagree": 0}, "on_each_pair's_order": {"agree": 2, "disagree": 0, "too_close_to_tell": 1}, "mean_difference": 0.06, "mean_absolute_difference_as_percent_of_the_mean_size": 5.7, "mean_absolute_difference_in_changes_between_members_as_percent_of_their_mean_size": 45.5}, "RPBE against r²SCAN+rVV10": {"on_each_member's_sign": {"agree": 3, "disagree": 0}, "on_each_pair's_order": {"agree": 2, "disagree": 1}, "mean_difference": 0.183, "mean_absolute_difference_as_percent_of_the_mean_size": 17.4, "mean_absolute_difference_in_changes_between_members_as_percent_of_their_mean_size": 90.9}}}, {"quantity": "the largest rise on the whole way from the reactants to the products, any desorption included, in eV", "methods_and_checks": ["Plane-wave PAW DFT on slabs in the DFT code, with no zero-point terms. A learned potential proposed the structures, r²SCAN+rVV10 converged them, and any other method is a single point on those. Too few measurements were found to check this sort of step. Against 2 barriers to ethylene's leaving from ethyl groups on Si(001), with and without Ge, with zero-point terms added and the lowest of our mechanisms for each, r²SCAN+rVV10 was off by 0.06 eV on average (3% of their mean size), and too high in 1. On the same structures the error was 0.17 eV (9%) in HSE06-D3(BJ), 0.16 eV (8%) in rev-vdW-DF2, 0.59 eV (31%) in RPBE. Both references rest on desorption peaks with an assumed prefactor, and are uncertain by about 15%. RPBE has no dispersion term, so can put a state that dispersion binds, as it does a large adsorbed molecule, far too high. The methods' agreement is therefore also counted without it."], "members": [{"member": "(001)-2×4 with mixed dimers, at the two atoms of one dimer (In–C₂H₅ and bare P)", "r²SCAN+rVV10": 0.96, "HSE06-D3(BJ)": 0.99, "rev-vdW-DF2": 1.07, "RPBE": 1.24}, {"member": "(110), at two bonded surface atoms (In–C₂H₅ and bare P)", "note": "Its own record lists a doubt.", "r²SCAN+rVV10": 1.03, "HSE06-D3(BJ)": 1.09, "rev-vdW-DF2": 1.04, "RPBE": 1.11}, {"member": "(111)A-2×2, at two bonded surface atoms (In–C₂H₅ and bare P)", "note": "The program warned of one of its states in rev-vdW-DF2.", "r²SCAN+rVV10": 1.18, "HSE06-D3(BJ)": 1.11, "rev-vdW-DF2": 1.24, "RPBE": 1.37}], "agreement": {"margin": 0.03, "all methods but RPBE": {"on_each_member's_sign": {"agree": 3, "disagree": 0}, "on_each_pair's_order": {"agree": 1, "disagree": 0, "too_close_to_tell": 2}}, "all methods": {"on_each_member's_sign": {"agree": 3, "disagree": 0}, "on_each_pair's_order": {"agree": 1, "disagree": 1, "too_close_to_tell": 1}}, "HSE06-D3(BJ) against r²SCAN+rVV10": {"on_each_member's_sign": {"agree": 3, "disagree": 0}, "on_each_pair's_order": {"agree": 2, "disagree": 0, "too_close_to_tell": 1}, "mean_difference": 0.00667, "mean_absolute_difference_as_percent_of_the_mean_size": 5.0, "mean_absolute_difference_in_changes_between_members_as_percent_of_their_mean_size": 59.1}, "rev-vdW-DF2 against r²SCAN+rVV10": {"on_each_member's_sign": {"agree": 3, "disagree": 0}, "on_each_pair's_order": {"agree": 2, "disagree": 0, "too_close_to_tell": 1}, "mean_difference": 0.06, "mean_absolute_difference_as_percent_of_the_mean_size": 5.7, "mean_absolute_difference_in_changes_between_members_as_percent_of_their_mean_size": 45.5}, "RPBE against r²SCAN+rVV10": {"on_each_member's_sign": {"agree": 3, "disagree": 0}, "on_each_pair's_order": {"agree": 2, "disagree": 1}, "mean_difference": 0.183, "mean_absolute_difference_as_percent_of_the_mean_size": 17.4, "mean_absolute_difference_in_changes_between_members_as_percent_of_their_mean_size": 90.9}}}, {"quantity": "the reaction energy, in eV", "methods_and_checks": ["Plane-wave PAW DFT on slabs in the DFT code, with no zero-point terms. A learned potential proposed the structures, r²SCAN+rVV10 converged them, and any other method is a single point on those. Too few measurements were found to check this sort of step. Against 2 barriers to ethylene's leaving from ethyl groups on Si(001), with and without Ge, with zero-point terms added and the lowest of our mechanisms for each, r²SCAN+rVV10 was off by 0.06 eV on average (3% of their mean size), and too high in 1. On the same structures the error was 0.17 eV (9%) in HSE06-D3(BJ), 0.16 eV (8%) in rev-vdW-DF2, 0.59 eV (31%) in RPBE. Both references rest on desorption peaks with an assumed prefactor, and are uncertain by about 15%. RPBE has no dispersion term, so can put a state that dispersion binds, as it does a large adsorbed molecule, far too high. The methods' agreement is therefore also counted without it."], "members": [{"member": "(001)-2×4 with mixed dimers, at the two atoms of one dimer (In–C₂H₅ and bare P)", "r²SCAN+rVV10": 0.7, "HSE06-D3(BJ)": 0.69, "rev-vdW-DF2": 0.64, "RPBE": 0.49}, {"member": "(110), at two bonded surface atoms (In–C₂H₅ and bare P)", "note": "Its own record lists a doubt.", "r²SCAN+rVV10": 0.74, "HSE06-D3(BJ)": 0.8, "rev-vdW-DF2": 0.58, "RPBE": 0.24}, {"member": "(111)A-2×2, at two bonded surface atoms (In–C₂H₅ and bare P)", "note": "The program warned of one of its states in rev-vdW-DF2.", "r²SCAN+rVV10": 0.95, "HSE06-D3(BJ)": 0.87, "rev-vdW-DF2": 0.88, "RPBE": 0.57}], "agreement": {"margin": 0.03, "all methods but RPBE": {"on_each_member's_sign": {"agree": 3, "disagree": 0}, "on_each_pair's_order": {"agree": 2, "disagree": 1}}, "all methods": {"on_each_member's_sign": {"agree": 3, "disagree": 0}, "on_each_pair's_order": {"agree": 2, "disagree": 1}}, "HSE06-D3(BJ) against r²SCAN+rVV10": {"on_each_member's_sign": {"agree": 3, "disagree": 0}, "on_each_pair's_order": {"agree": 3, "disagree": 0}, "mean_difference": -0.01, "mean_absolute_difference_as_percent_of_the_mean_size": 6.3, "mean_absolute_difference_in_changes_between_members_as_percent_of_their_mean_size": 56.0}, "rev-vdW-DF2 against r²SCAN+rVV10": {"on_each_member's_sign": {"agree": 3, "disagree": 0}, "on_each_pair's_order": {"agree": 2, "disagree": 1}, "mean_difference": -0.0967, "mean_absolute_difference_as_percent_of_the_mean_size": 12.1, "mean_absolute_difference_in_changes_between_members_as_percent_of_their_mean_size": 40.0}, "RPBE against r²SCAN+rVV10": {"on_each_member's_sign": {"agree": 3, "disagree": 0}, "on_each_pair's_order": {"agree": 2, "disagree": 1}, "mean_difference": -0.363, "mean_absolute_difference_as_percent_of_the_mean_size": 45.6, "mean_absolute_difference_in_changes_between_members_as_percent_of_their_mean_size": 116.0}}}]}